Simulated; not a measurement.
{"formula": "MnFe2Co", "space_group": "I4/mmm", "property": "magnetic moments under pressure", "method": {"name": "r²SCAN, from cells of slightly less and more volume with the shape and atoms relaxed, at 0 K", "program": "dft", "known_error": "In our tests of r²SCAN on three strongly magnetic metals, the net moment's fall with pressure was within 12% of the measured one in two of them, but three times too small in YFe₂, and in 29 crystals whose d ln m/d ln V was 1 or more, another meta-GGA found no magnetic order in half, and typically differed by a factor of two in the rest."}, "notes": ["The remaining notes are on the crystal's structure and ground state.", "r²SCAN puts the magnetic metals Cr, Fe and Co too low in energy beside many of their compounds, so one that has been made can seem unstable, most of all where that element is among its competing phases.", "r²SCAN can give a metal moments that are too large, or that the real one lacks, and can choose the wrong order."], "structure": {"cell": {"a": 3.59, "c": 7.286}, "sites": [["Mn", "2a", 0, 0, 0], ["Fe", "4d", 0, 0.5, 0.25], ["Co", "2b", 0, 0, 0.5]], "relaxed_in": "r²SCAN", "starting_structure": "a calculated one from the Alexandria database"}, "values": {"log_moment_slope_with_log_volume": 0.82, "hydrostatic_bulk_modulus_GPa": 152}, "ground_state": {"method": "r²SCAN", "program": "dft", "energy_above_hull_meV_per_atom": 195, "magnetic_order": "ferrimagnetic"}, "notes_on_the_results": {"notes": ["With 2% less and more volume (steps of 0.02 in ln V), and the shape and atoms relaxed, in the same magnetic order, the pressure changes by +3.17 and −2.89 GPa, which is a bulk modulus of 152 GPa. Each 1% of volume changes a by 0.32% and c by 0.36%.", "The integral of the spin density's size, which is 2.69 μB per atom, changes by −1.67% when squeezed and by +1.61% when stretched, so d ln m/d ln V is 0.82. The net moment changes by −0.022 and +0.021 μB per formula unit."]}, "run_times": {"this_property": ["r²SCAN relaxation in a fixed cell, 5 runs (4 atoms, 4,500 k-points, spin-polarised, 1 step): 10 to 11 s each on 16 vCPUs (AMD EPYC), summing to 53 s."]}}